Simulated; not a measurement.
{"film": "amorphous In–Ga–Zn oxide (In:Ga:Zn = 5:1:6)", "defect": "one added H", "method": "Plane-wave PAW DFT in VASP 6.6.1, with the potentials In_d, Ga_d_GW, Zn, O and H, at 450 eV, in a periodic amorphous cell of about 72 metal atoms, made self-consistent at the one k-point (¼, ¼, ¼). Each run begins with a rough one in PBEsol, which in a charged cell gives a BRMIX warning, as it starts from neutral atoms. Every run is a single point at a structure that r²SCAN relaxed in our DFT code, in a cell that a learned potential had quenched. A defect's structure is a minimum from a search about one site. It needn't be the lowest there, nor its charge the stable one. The cell has one defect for about 100 O, and a uniform background cancels any charge. Its O are matched to the perfect film's by the least movement, which also names any vacant site, and a distance from the defect is from the nearest of that site and its H. r²SCAN and LAK are meta-GGAs, and HSE06 is a screened hybrid. A quadrupole coupling, as NMR sees it, is C_Q = eQV_zz/h, where V_zz is the largest principal value in size of the electric field gradient at the nucleus, with the atoms at rest and no spin. η is that tensor's asymmetry, from 0 to 1, and near 1 the sign of C_Q means little. Q is 2.85783 for ²H, −25.58 for ¹⁷O, 772 for ¹¹⁵In, 107 for ⁷¹Ga and 122 for ⁶⁷Zn, in mb (Pyykkö, Mol. Phys. 116, 1328, 2018), the last good to 8%. The cores are frozen, so their polarisation is left out. The atoms described are any H, any hydroxyl's O, the nearest metal to any H on metal and, where electrons are trapped, the nearby metal or pair of metals whose spheres gain most s electrons in r²SCAN. Beside an H, those must also match the metals that hold the electrons in our DFT code. If that leaves no O or no metal, the most changed one is added, which is that within 4 Å whose 1s level the defect moves most, up or down. In, Ga and Zn count as bonded to O within 2.65, 2.35 and 2.5 Å, and to H within 2.45, 2.2 and 2.25, and H to O within 1.3.", "film's_making": "The film is modelled by 7 cubic, periodic and stoichiometric cells of 162 atoms, with no surface and no hydrogen of their own. A learned potential cooled each from a melt, at 10 K/ps from 1,900 to 700 K, at no pressure. 1 more of this film's cells was dropped for beginning to crystallise. r²SCAN relaxed the cells to zero pressure, though a cube keeps a shear stress of about 1 GPa, and aged them: it put a vacancy (neutral, and +2) or a proton at each O, or a hydride beside each metal atom, relaxed, undid that and relaxed again, and kept any form that was over 0.04 eV lower with no O–O or metal–metal bond. A wider search can still find lower ones. A sputtered or ALD film isn't made so, and its structure may differ.", "known_errors": "Against PySCF's r²SCAN with all electrons in 11 small molecules, the gradients at In, Ga and Zn were on average 10 to 12% too small with the usual potentials, and 2 to 4% with semicore ones, which free the next s and p shells. With either they were about 4% too small at O, and 3% too large at H. In four cells of amorphous InGaZnO₄, semicore potentials raised In's by 10%, Ga's by 9% and Zn's by 4%. No value here is corrected for that. In five defects' cells with the usual potentials, a cutoff of 600 eV or four k-points moved an element's in r²SCAN by under 1% on average. No larger cell was tried, and no second code has repeated a film.", "lab_check": "Against seven measured couplings of Zn, Ga and O in crystalline oxides and hydroxides, r²SCAN's median miss was 20%, which misses our bar of 15%, LAK's 20% and HSE06's 18%. r²SCAN's were 20 to 26% too small at three Ga, 43% at the one Zn, and up to 17% too large at three O. With semicore potentials, which we tried afterwards, its median miss was 18%. We found none at In or H, or in a film.", "series": "Quadrupole couplings: added H atoms in amorphous In–Ga–Zn oxide (In:Ga:Zn = 5:1:6)", "cell": {"name": "cell 6, site 120", "atoms_with_no_defect": "In30 Ga6 Zn36 O90", "side_Å": 12.75, "film's_density_g/cm³": 6.14}, "charge": "−1", "hydrogen_is": "a hydroxyl", "atoms_within_4_Å_of_the_defect_or_described_below,_by_their_numbers_in_this_cell,_xyz_in_Å": "H 162: 0.00 0.00 0.00; O 148: 0.92 -0.29 0.06; O 85: -1.59 1.27 0.46; O 120: -1.20 -2.36 -0.18; Zn 46: 2.33 1.23 0.48; In 23: 1.79 -0.72 -1.85; Ga 34: -0.64 2.73 0.01; Zn 55: -1.78 0.24 2.16; O 125: 1.02 2.62 0.80; O 77: -0.63 -1.09 2.88; Zn 37: -0.82 -2.62 1.78; In 12: -0.03 1.07 -3.10; O 106: 2.74 -0.25 2.05; O 87: -2.92 -0.52 -1.72; Zn 48: 1.20 -0.36 3.25; In 4: -1.53 -2.24 -2.20; O 132: -0.35 2.99 -1.83; O 155: 3.22 0.75 -1.28; O 73: 2.75 -2.25 -0.49; In 0: -3.50 1.00 -0.28; In 10: 0.78 -3.57 -0.45; O 100: 0.70 -2.73 -2.40; Zn 42: -3.16 -2.08 0.50; O 153: -3.50 -0.42 1.49", "about_this_form": ["In r²SCAN this form's highest filled level lies over the conduction edge or within 0.3 eV of it, so in a larger cell the band may take its electrons.", "Its H is bonded as at charge +1, and metals nearby trap the two further electrons. Except in Ga-rich films with no In, such forms nearly always lie over their site's form at +1 in HSE06, even with the Fermi level at the conduction edge."], "nuclei": [{"nucleus": "²H of atom 162", "is": "a hydroxyl's H", "neighbours_(and_how_many_O_each_metal_has)": "nearest O at 0.968 and 2.08 Å; its O has Zn at 2.11 Å (5 O), In at 2.15 Å (5 O)", "C_Q_MHz": {"r²SCAN": 0.287, "LAK": 0.287, "HSE06": 0.288}, "η": {"r²SCAN": 0.02, "LAK": 0.02, "HSE06": 0.02}}, {"nucleus": "¹⁷O of atom 148", "is": "a hydroxyl's O", "neighbours_(and_how_many_O_each_metal_has)": "Zn at 2.11 Å (5 O), In at 2.15 Å (5 O); H at 0.968 Å", "from_the_defect_Å": 0.97, "in_the_perfect_film": "In at 2.03 Å (5 O), In at 2.05 Å (5 O), In at 2.24 Å (6 O)", "moved_from_there_Å": 2.1, "in_the_perfect_film_in_r²SCAN": {"C_Q_MHz": 4.59, "η": 0.42}, "C_Q_MHz": {"r²SCAN": -6.43, "LAK": -6.7, "HSE06": -6.6}, "η": {"r²SCAN": 0.4, "LAK": 0.34, "HSE06": 0.4}}, {"nucleus": "¹¹⁵In of atom 12", "is": "a metal with a share of the trapped electrons", "neighbours": "O at 2.13, 2.24, 2.32 and 2.38 Å; nearest metal In at 2.84 Å", "from_the_defect_Å": 3.28, "in_the_perfect_film": "O at 2.03, 2.06, 2.12, 2.24 and 2.25 Å; nearest metal Zn at 2.98 Å", "moved_from_there_Å": 0.27, "s_electrons_gained_in_r²SCAN": 0.19, "in_the_perfect_film_in_r²SCAN": {"C_Q_MHz": -206, "η": 0.81}, "C_Q_MHz": {"r²SCAN": -304, "LAK": -321, "HSE06": -326}, "η": {"r²SCAN": 0.44, "LAK": 0.42, "HSE06": 0.42}}], "other_atoms_within_4_Å": {"columns": "the atom (and its neighbours), its distance from the defect in Å, C_Q in MHz in the perfect film in r²SCAN, the same here in r²SCAN, LAK and HSE06, and η here in r²SCAN", "rows": ["O 85 (InGaZn) 2.08 5.04 4.30 3.96 4.51 0.52", "O 120 (In2Zn2) 2.65 5.91 5.88 5.53 6.11 0.32", "Zn 46 (5 O, was 4 O) 2.68 -25.9 -14.2 -14.5 -14.8 0.65", "In 23 (5 O) 2.68 -121 108 106 113 0.75", "Ga 34 (4 O) 2.80 21.1 17.7 17.7 18.5 0.52", "Zn 55 (4 O) 2.81 18.3 18.7 19.0 19.2 0.64", "O 125 (GaZn2) 2.93 5.15 5.22 4.91 5.38 0.78", "O 77 (Zn4) 3.14 3.02 3.14 2.90 3.25 0.82", "Zn 37 (4 O) 3.27 22.0 23.2 23.5 23.6 0.19", "O 106 (GaZn3, was GaZn2) 3.43 3.99 -3.06 -2.98 -3.15 0.95", "O 87 (In4) 3.43 1.80 2.27 2.09 2.37 0.95", "Zn 48 (4 O) 3.48 18.5 19.2 19.6 19.3 0.51", "In 4 (5 O, was 6 O) 3.50 -329 -290 -289 -307 0.36", "O 132 (InGaZn2) 3.52 -2.70 -2.04 -1.96 -2.17 0.80", "O 155 (In2Zn2) 3.55 -2.50 -2.14 -1.98 -2.32 0.41", "O 73 (In2Ga2) 3.59 3.03 3.14 3.00 3.23 0.70", "In 0 (5 O) 3.65 277 282 279 299 0.82", "In 10 (6 O) 3.68 -158 -164 -162 -173 0.90", "O 100 (In4) 3.70 -3.40 -2.52 -2.35 -2.74 0.43", "Zn 42 (4 O) 3.81 17.0 16.1 16.5 16.3 0.23", "O 153 (In2Zn2) 3.82 -2.31 -2.15 -2.04 -2.26 0.54"]}, "run_times": ["r²SCAN ground state, with core levels and field gradients, in VASP, 2 runs (162 to 163 atoms): 634 to 655 s each on 16 vCPUs (AMD EPYC, Intel Xeon).", "LAK ground state, with core levels and field gradients, in VASP (163 atoms): 579 s on 16 vCPUs (Intel Xeon).", "HSE06 ground state, with core levels and field gradients, in VASP (163 atoms): 2,026 s on 16 vCPUs (Intel Xeon)."]}